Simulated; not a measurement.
{"material": "amorphous In₃₉Zn₃₂Sn₂₉ oxide", "nominal_atomic_percent": {"In": 15.69, "O": 59.76, "Sn": 11.67, "Zn": 12.88}, "how_its_cells_were_made": "The learned potential PET-MAD-S 1.6 cooled 6 melts of about 102 atoms (starting temperature 3100 to 4000 K) at 69 to 230 K/ps, with its pressure corrected to DFT's, to 45% of their starting temperature, and then to 300 K in a few ps. VASP, in r²SCAN+rVV10 without spin, then relaxed each glass's atoms and volume at 0 K. Springs kept the hot anions from pairing. So fast a quench leaves more disorder than a real glass has, and the composition may really crystallise or unmix.", "cells": 6, "density": {"method": "The volume that VASP's r²SCAN+rVV10 gave after the learned potential's quench.", "known_error": "It was 4% from the measured density (root mean square) in 45 oxide glasses and dense films.", "g_per_cm3": 6.46}, "thermal_conductivity": {"method": "Calculated by the harmonic theory of Allen and Feldman, in r²SCAN+rVV10 without spin, by our plane-wave PAW DFT code. That relaxed each cell's atoms again at its volume, to 0.003 eV/Å, and found its force constants by perturbation theory, at 500 eV and Γ. They were interpolated to 4×4×4 wavevectors, with the long-ranged forces of the Born charges. A mode's diffusivity sums its couplings to the others by the heat flux, and we gave that sum's delta function a Gaussian's standard deviation of 0.94 to 0.99 meV, which is four spacings of the lower half of the modes. The modes have Bose–Einstein statistics, and the structure is frozen at every temperature. Anharmonicity, the long free paths of sound waves, any electrons' heat and a film's interfaces are left out.", "known_error": "It usually reads low, and it failed its check on films. For about 55 bulk oxide glasses at room temperature, it gave a median 0.8 of the measured value, and 0.65 to 1.1 for eight in ten. About a quarter of those were measured as diffusivities, which we multiplied by our own heat capacities. For 19 oxide and nitride films the median was 0.8 too, but that range was 0.5 to 1.6, and it predicted the changes between one laboratory's films no better than assuming none. In–Zn and In–Ga–Zn oxides read 0.45 to 0.75, and no oxide of Hf or Zr could be checked. Other temperatures are nearly unchecked, and the cold values can be much lower still, as Si₃N₄'s was at 100 K.", "numerical_tests": "In tests on three to fourteen oxide cells each, other k-points, a higher cutoff or HSE06 moved the value at 300 K by under 2%. Twice the atoms moved Al₂O₃'s by 2%, and SiO₂'s by −1 ± 8%. VASP's force constants, with our own sum, agreed within 3% in two cells.", "cautions": ["Some of these results are doubtful; see the notes after them."], "at_300_k_w_per_m_k": 0.796, "its_standard_error_over_the_cells": 0.03, "by_cell_at_300_k_w_per_m_k": {"1": 0.681, "2": 0.744, "3": 0.81, "4": 0.838, "5": 0.814, "6": 0.886}, "thermal_diffusivity_at_300_k_mm2_per_s": 0.313, "by_temperature_w_per_m_k": {"100 K": 0.446, "150 K": 0.586, "200 K": 0.683, "250 K": 0.75, "300 K": 0.796, "400 K": 0.851, "500 K": 0.881, "600 K": 0.898}, "notes_on_the_results": {"cautions": ["In cell 3, the Bragg reflections are near or over our limit for a glass, so there may be some crystalline order.", "In cell 4, some interpolated modes away from Γ are imaginary, and are left out."]}}, "minimum_thermal_conductivity": {"method": "Cahill and Pohl's formula, for comparison, with the speeds of sound from Voigt's averages of VASP's r²SCAN+rVV10 elastic constants. For those a learned potential proposed how the ions follow a strain.", "known_error": "For about 75 oxides and nitrides, the value at 300 K was a median 1.0 times the measured one, and 0.7 to 1.6 for eight in ten. Such cells' Young's moduli average about a fifth under the measured ones, so the speeds are probably a tenth low.", "longitudinal_and_transverse_speeds_km_per_s": [4.98, 2.5], "at_300_k_w_per_m_k": 0.91, "at_high_temperature_w_per_m_k": 1.0}, "thermodynamics": {"method": "Our harmonic sums over the same r²SCAN+rVV10 modes of our DFT code, at constant volume.", "known_error": "They weren't checked against measurements. They leave out anharmonicity, expansion, the glass transition and the configurational entropy.", "heat_capacity_j_per_g_k": {"100 K": 0.177, "150 K": 0.257, "200 K": 0.317, "250 K": 0.362, "300 K": 0.393, "400 K": 0.432, "500 K": 0.454, "600 K": 0.467}, "vibrational_entropy_at_300_k_j_per_k_and_mole_of_atoms": 22.0, "zero_point_energy_mev_per_atom": 61.9}, "vibrations": {"method": "Our sums over the same harmonic r²SCAN+rVV10 modes and Allen–Feldman diffusivities of our DFT code, with the cells pooled. A participation ratio is 1 where all atoms share a mode's energy equally.", "known_error": "They weren't checked against measurements. In four cells of various glasses, VASP's wavenumbers agreed within about 5 cm⁻¹ (root mean square). So small a cell describes the lowest band poorly, and overstates a localised mode's participation ratio.", "columns": ["per cent of the modes", "their mean diffusivity in mm²/s", "per cent of the conductivity at 300 K", "their mean participation ratio at Γ", "per cent of the infrared intensity at Γ, by the Born charges of every cell"], "by_wavenumber_per_cm": {"0 to 50": [2.0, 0.834, 6.6, 0.18, 0.3], "50 to 100": [9.3, 0.447, 16.8, 0.28, 1.4], "100 to 150": [12.3, 0.398, 19.3, 0.32, 2.2], "150 to 200": [9.8, 0.373, 14.0, 0.36, 3.9], "200 to 250": [8.9, 0.29, 9.5, 0.38, 6.1], "250 to 300": [7.6, 0.211, 5.7, 0.36, 8.2], "300 to 350": [6.2, 0.209, 4.3, 0.29, 12.0], "350 to 400": [6.0, 0.22, 4.2, 0.25, 13.3], "400 to 450": [6.2, 0.254, 4.6, 0.26, 15.8], "450 to 500": [6.8, 0.271, 4.9, 0.27, 12.5], "500 to 550": [6.7, 0.255, 4.2, 0.27, 8.7], "550 to 600": [6.4, 0.213, 3.1, 0.22, 6.5], "600 to 650": [5.2, 0.177, 1.9, 0.18, 3.9], "650 to 700": [3.9, 0.104, 0.7, 0.1, 3.1], "700 to 750": [2.4, 0.054, 0.2, 0.05, 1.8], "750 to 800": [0.3, 0.009, 0.0, 0.02, 0.3]}}, "dielectric_response": {"method": "Perturbation theory in r²SCAN+rVV10 by our DFT code, on a shifted 2×2×2 mesh, with the ions' part from the harmonic modes at Γ. One soft mode can dominate that part in a cell, so these are medians over every cell.", "known_error": "These weren't themselves checked against measurements. In 356 oxide cells both constants were a median 2% above those of a method in VASP, whose static constant erred by about 25% against measured oxides. That one was 1.6 to 1.8 times too high for five of nine films with much La or Zr, and only 0.4 to 0.6 of the four highest measured constants, those of Nb₂O₅, SrTa₂O₆, LaLuO₃ and a bismuth borate.", "electronic_dielectric_constant": 4.42, "static_dielectric_constant": 15.7, "mean_born_charges_e": {"In": 3.27, "O": -2.11, "Sn": 3.99, "Zn": 2.18}}, "notes_on_the_results": {"remarks": ["1 of the 6 melts showed Bragg peaks at first, and ended amorphous only when cooled again, faster."]}, "run_times": ["r²SCAN+rVV10 relaxation, perturbation theory with a field and Allen–Feldman sums in our DFT code, 6 runs (99 to 102 atoms): 597 to 760 s each on 16 vCPUs (AMD EPYC)."]}